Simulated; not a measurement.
{"formula": "CePt3Al5", "space_group": "Pnma", "property": "a calculation that gave no result", "of": {"calculation": "a calculation under pressure"}, "method": {"name": "a calculation under pressure, for the crystal as relaxed in r²SCAN", "program": "The DFT code for the ground state"}, "notes": ["The remaining notes are on the crystal's structure and ground state.", "r²SCAN leaves the 4f electron of trivalent Ce at the Fermi level, which can make an insulator a metal. A partly filled 4f shell has several states in r²SCAN, and a calculation can end in one that is up to 0.1 eV per atom above the lowest.", "r²SCAN can give a metal moments that are too large, or that the real one lacks, and can choose the wrong order."], "caution": "The crystal's structure or ground state is in some doubt; see the notes after the results.", "structure": {"cell": {"a": 20.651, "b": 4.142, "c": 7.32}, "sites": [["Ce", "4c", 0.1401, 0.25, 0.1173], ["Pt", "4c", 0.2379, 0.25, 0.6187], ["Pt", "4c", 0.4157, 0.25, 0.9214], ["Pt", "4c", 0.4279, 0.25, 0.3377], ["Al", "4c", 0.0171, 0.25, 0.3872], ["Al", "4c", 0.1173, 0.25, 0.6443], ["Al", "4c", 0.2914, 0.25, 0.9276], ["Al", "4c", 0.2996, 0.25, 0.3126], ["Al", "4c", 0.4927, 0.25, 0.6319]], "relaxed_in": "r²SCAN", "starting_structure": "a measured one from the Crystallography Open Database"}, "ground_state": {"method": "r²SCAN", "program": "dft", "energy_above_hull_meV_per_atom": 0, "magnetic_order": "antiferromagnetic", "kind_of_order_is_decided_in_this_method": false}, "notes_on_the_results": {"notes": ["A strained cell's calculation didn't finish.", "The remaining notes are on the crystal's structure and ground state.", "The magnetic order is undecided, since the lowest states are too close to rank with confidence."]}, "run_times": {"this_calculation": ["r²SCAN relaxation in a fixed cell, with its SCF unconverged, 4 runs (72 atoms, 72 k-points, spin-polarised): 35 to 48 min each on 16 vCPUs (Intel Xeon), summing to 2.7 h.", "r²SCAN relaxation in a fixed cell (72 atoms, 72 k-points, spin-polarised, 4 steps): 54 min on 16 vCPUs (Intel Xeon).", "r²SCAN relaxation in a fixed cell, 2 runs (72 atoms, 72 k-points, spin-polarised, 4 steps): 1.9 to 2.1 h each on 32 vCPUs (Intel Xeon).", "r²SCAN relaxation in a fixed cell, unfinished (72 atoms, 72 k-points, spin-polarised): 5.0 h on 32 vCPUs (Intel Xeon).", "Together these used 344 vCPU-hours."]}}